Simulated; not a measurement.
{"formula": "PrP3O9", "space_group": "C222_1", "property": "orbital make-up of the electronic states", "method": {"name": "r²SCAN, with Löwdin's projections of the states", "program": "our DFT code", "known_error": "In our tests on 61 crystals, our DFT code and VASP agreed within 0.05 eV on a centre and 1 point on a share nine times in ten, but another choice of orbitals often changes a share by 10 to 60% of itself, and typically moves a centre by 0.1 eV, or by 0.3 for an early metal's d and 0.7 for a metal's p."}, "notes": ["Our DFT code projects the states on free atoms' orbitals, made orthogonal by Löwdin's method, and our own script averages over energy, so counts and shares are approximate.", "A shell's centre is the mean energy of the middle 80% of its filled states, over all its element's atoms, and its marks are the means around their 10% and 90% points. Its count includes its share of the bonds, so a formally empty shell has one too.", "Energies are from the valence-band top, and states are counted down to −12 eV. A shell may have gaps between its marks, so its centre is a mean and needn't be a level. Weight in a distant band can pull a mark far out, and the centre too.", "The shares of the highest filled and the lowest empty state are means over any states that are degenerate with them. Those within 0.3 eV can differ, since a flatter band nearby can outweigh that state.", "The rest of the states lies in shells that aren't named, such as most elements' outer s, or in no orbital, as between the atoms. At the lowest empty state it is so large that the named shells are a poor description. Most metals' empty p shells aren't projected on, so their neighbours' counts and shares take in part of that weight.", "The d shell of Pr is wide enough to take in part of the neighbours' states, so its weight in the filled states can be too high.", "The remaining notes are on the crystal's structure and ground state.", "Pr is calculated as trivalent, with its 4f electrons held in the core, so their moment and levels are left out. Its PAW file is pslibrary's, regenerated with an added f projector that was set by agreement with VASP.", "Pr's filled 4f level can really lie above the anions' bands, and narrow the gap greatly.", "The gap in r²SCAN is usually too narrow, unless a real 4f level lies inside it."], "caution": "Some of these results are doubtful; see the notes after them.", "values": {"filled_shells": {"Pr 5d": {"electrons_per_atom": 1.1, "centre_eV": -3.66, "lower_mark_eV": -6.1, "upper_mark_eV": -1.3}, "P 3p": {"electrons_per_atom": 1.1, "centre_eV": -5.85, "lower_mark_eV": -10.3, "upper_mark_eV": -2.0}, "O 2p": {"electrons_per_atom": 5.0, "centre_eV": -2.96, "lower_mark_eV": -7.2, "upper_mark_eV": -0.7}}, "shares_within_0.3_eV_of_the_valence_band_top_percent": {"O 2p": 97, "P 3p": 1, "the rest": 2}, "shares_within_0.3_eV_of_the_conduction_band_bottom_percent": {"Pr 5d": 79, "P 3p": 6, "O 2p": 5, "the rest": 10}, "shares_of_the_highest_filled_state_percent": {"O 2p": 97, "P 3p": 1, "the rest": 2}, "shares_of_the_lowest_empty_state_percent": {"Pr 5d": 7, "O 2p": 3, "P 3p": 1, "the rest": 90}}, "structure": {"cell": {"a": 8.601, "b": 11.269, "c": 7.361}, "sites": [["Pr", "4a", 0.1241, 0, 0], ["P", "4a", 0.7482, 0, 0], ["P", "8c", 0.009, 0.3259, 0.5475], ["O", "4b", 0, 0.6233, 0.25], ["O", "8c", 0.0213, 0.1968, 0.9583], ["O", "8c", 0.1387, 0.3914, 0.0421], ["O", "8c", 0.1527, 0.3731, 0.4631], ["O", "8c", 0.1539, 0.0196, 0.3333]], "relaxed_in": "r²SCAN", "starting_structure": "a measured one from the Crystallography Open Database"}, "ground_state": {"method": "r²SCAN", "program": "our DFT code", "energy_above_hull_meV_per_atom": 0, "magnetic_order_without_4f_moments": "none"}, "notes_on_the_results": {"notes": ["What a shell has below the lowest energy that is counted, as in the 2s bands of N, O and F, is left out, so its count can be short. That limit may run through a band here, so the marks and centres of P 3p may depend on it.", "The remaining notes are on the crystal's structure and ground state.", "Learned potentials relaxed some other structures of this formula and put them higher, and DFT didn't calculate them, so one may still be lower."]}, "run_times": {"this_property": ["Our DFT code, r²SCAN single point with density of states (26 atoms, 4×4×4 k-mesh, 8×8×8 k-mesh for the density of states): 57 s on 16 vCPUs (AMD EPYC)."]}}